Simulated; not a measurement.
{"step": "AlHI* → AlH* + I*", "face": "Al₃Sc(111)", "about": "Part of a network of reactions for the thermal atomic layer deposition of Al3Sc on itself. The slab was cut from the crystal at rev-vdW-DF2's lattice (a = 4.094 Å), and is 7.3 Å thick, with its lowest 50% of atoms held and Al and Sc outermost. In rev-vdW-DF2 it had the lowest surface energy of 9 endings of 5 low-index faces that aren't polar, each in its smallest cell, at chemical potentials midway between those of the film's equilibria with its two neighbouring solids. In rev-vdW-DF2's tests of this slab with Cl, CO and an adatom, a finer k-mesh than the energies' moved an energy of adsorption by up to 0.03 eV (2.3%), a wider cell (where the site was the same) by 0.04 eV (2.8%), and more held layers by 0.11 eV (7.6%), where the percentages are of those energies' mean size.", "method": "Plane-wave PAW DFT in our DFT code. rev-vdW-DF2 made the structures and vibrations, from starts that learned potentials proposed, and r²SCAN+rVV10, optB88-vdW and RPBE are single points on those structures. optB88-vdW is close kin to rev-vdW-DF2, so their agreement shows little, and RPBE has no dispersion, so it binds large fragments too weakly. A star marks what is adsorbed. Each fragment is alone in its cell on a clean face, where a film that grows is crowded and rough. Energies are electronic, with no zero-point energy unless they say so. The slab is Al48Sc16, with its lowest 32 atoms held, in a cell of 1.16 nm² by 22.5 Å, with a dipole correction. Its k-mesh is 2×2 shifted for structures and 3×3 shifted for energies, which are extrapolated from a Gaussian smearing of 0.2 eV. Each energy had a search for lower electronic states. rev-vdW-DF2's also tested for a magnet, and the other methods have spin only where it found one. Wavenumbers are with the slab held still, so by the reduced mass the stretch of a bond to one of its atoms is too low, by up to about half where that atom is much the lighter. Reactants and products are each at their lowest found, and apart, from runs that aren't among those timed here. Atoms count as bonded within 1.22 times the sum of their covalent radii plus 0.1 Å, and hollows of different stacking aren't told apart.", "search": "The learned potential PET-MAD began 18 scans and 40 guesses with the bonds half made, and refined the lowest, which it also tried at 24 other places. Another learned potential climbed from 32 copies of the lowest tops. DFT tried 3 of the lowest paths, and a lower one may exist. Moves between sites and conformers are taken to be faster than the step. One calculator jumped between all these structures, which is the likely cause of any warning on its trajectory's energy.", "known_errors": ["Against 15 barriers of small molecules on Ru, Rh, Ir and NiAl, derived from measurements (three are those of functionals that match molecular beams, one of them RPBE), the mean absolute error was 0.41 eV (46% of the mean size) in rev-vdW-DF2, 0.50 (55%) in r²SCAN+rVV10, 0.35 (39%) in optB88-vdW and 0.16 (18%) in RPBE. On average rev-vdW-DF2 put the 7 from the gas 0.56 eV (77%) too low, the 5 splittings on the surface 0.29 eV (31%) too low and the 3 recombinations 0.28 eV (22%) too high. In rev-vdW-DF2, 29 differences between them of over 0.2 eV (0.87 on average) were 58% off, and 86% had the right sign. So rev-vdW-DF2 missed our pass mark (0.2 eV and 25%, with differences under 50% off and 85% right in sign). RPBE met it. Trends between faces are barely tested. No measured case had a halogen, a precursor or a large ligand, or was on Mo or a silicide.", "In all 26 whole reactions that were checked against tabulated enthalpies (of metal halides, carbonyls and RuO₄), all four methods put the way from the gaseous precursor to the film too far uphill, by a mean 1.6 to 1.9 eV a molecule (47% to 57% of the mean size). Their spread doesn't show this error, and how it's shared among the steps is unknown.", "A random 162 steps were searched again on PET-MAD alone, about three times as hard and from another seed. In rev-vdW-DF2 its top was over 0.1 eV lower (about 14% of a typical barrier) in 24, and that much higher in 11. Only 10 of the lower ones were converged saddles that lead to the products, and those were at most 0.5 eV lower.", "As a test of the program alone, VASP made r²SCAN+rVV10 single points on the same structures for 1099 steps of smaller fragments without spin. Its barriers differed from our DFT code's by a mean 0.004 eV (0.6% of their mean size), and by at most 0.03."], "outcome": "The top is a saddle that was converged on DFT's forces, with a negative curvature along its mode. DFT relaxations from its two sides gave the structures before and after it. Those could stop at 0.05 eV/Å, so either may be a shelf and no true minimum.", "top_above_the_reactants_eV": {"rev-vdW-DF2": 0.09, "r²SCAN+rVV10": 0.11, "optB88-vdW": 0.11, "RPBE": 0.23, "range": "0.14 eV, 104% of their mean size (0.02 eV without RPBE)"}, "reaction_energy_eV": {"rev-vdW-DF2": -0.14, "r²SCAN+rVV10": -0.2, "optB88-vdW": -0.12, "RPBE": 0.03, "range": "0.23 eV, 188% of their mean size (0.08 eV without RPBE)", "signs": "too near zero to tell"}, "rates": {"about": "By transition-state theory, at kT/h over the highest in free energy of the top and the two sides, with no tunnelling, diffusion or count of equivalent paths. Where two fragments meet, a constant is per site, and is to be multiplied by both coverages. The adsorbate's atoms vibrate harmonically on a rigid slab, with imaginary modes and those under 50 cm⁻¹ raised to that, which understates the entropy of what is loosely bound.", "°C": [200, 300, 400], "forward": {"rev-vdW-DF2_zero_point_change_to_the_top_eV": -0.04, "rev-vdW-DF2_prefactor_over_the_top_at_300_°C_per_s": "6.7e+12", "log10_rate_constant_per_s": {"rev-vdW-DF2": [12.2, 12.3, 12.5], "r²SCAN+rVV10": [12.0, 12.2, 12.4], "optB88-vdW": [12.0, 12.2, 12.3], "RPBE": [10.8, 11.2, 11.5], "range": [1.4, 1.1, 1.0], "range_without_RPBE": [0.2, 0.1, 0.2]}}, "backward": {"rev-vdW-DF2_zero_point_change_to_the_top_eV": -0.01, "rev-vdW-DF2_prefactor_over_the_top_at_300_°C_per_s": "4.1e+12", "log10_rate_constant_per_s": {"rev-vdW-DF2": [10.3, 10.7, 11.0], "r²SCAN+rVV10": [9.5, 10.0, 10.4], "optB88-vdW": [10.2, 10.7, 11.0], "RPBE": [10.6, 11.0, 11.3], "range": [1.1, 1.0, 0.9], "range_without_RPBE": [0.8, 0.7, 0.6]}}}, "in_rev-vdW-DF2": {"apart": {"AlHI*": "Al to 2 Al and 1 Sc; H to 1 Sc", "AlH*": "Al to 3 Al", "I*": "I to 2 Al and 1 Sc"}, "along_the_path": {"before": {"eV_against_the_top_on_the_structures_mesh": -0.09, "parting_Al1–I3_Å": 2.7, "bonded": "Al to 2 Al and 1 Sc; I to 1 Sc"}, "top": {"eV_against_the_top_on_the_structures_mesh": 0.0, "parting_Al1–I3_Å": 3.13, "bonded": "Al to 3 Al and 1 Sc; I to 1 Sc"}, "after": {"eV_against_the_top_on_the_structures_mesh": -0.17, "parting_Al1–I3_Å": 4.36, "bonded": "Al to 3 Al; I to 2 Al and 1 Sc"}}, "at_the_top": {"bonds_to_the_slab_Å": {"Al1–Al(s)": [2.57, 2.61, 3.09], "Al1–Sc(s)": [3.15], "I3–Sc(s)": [2.87]}, "own_bonds_Å": {"Al1–H2": 1.59, "Al1–I3": 3.13}, "bader_charge_e": -0.63, "bader_charges_e": {"Al1": 0.64, "H2": -0.68, "I3": -0.6}, "work_function_eV": {"clean": 4.43, "with_it": 4.67}, "d_band_centre_of_the_bonded_atoms_when_clean_eV": 1.95, "largest_move_of_a_slab_atom_Å": 0.25, "wavenumbers_cm-1": "67i 25 36 106 163 249 346 414 1848", "structure_Å": "Al1 0.00 0.00 1.87; H2 -0.42 0.20 3.39; I3 2.98 -0.62 2.62; Sc(s) 2.13 -1.34 -0.03; Al(s) -0.77 -1.52 -0.11; Al(s) -2.18 1.11 -0.01; Al(s) 0.79 1.25 -0.23"}}, "run_times": ["a search for a fragment's poses with the learned potential PET-MAD (67 atoms): 144 s on 16 vCPUs (AMD EPYC).", "a search for a step's saddles with the learned potential PET-MAD (67 atoms): 384 s on 16 vCPUs (AMD EPYC).", "rev-vdW-DF2 search for a saddle and its ends in our DFT code, with the learned potential PET-MAD choosing the steps, 2 runs (67 atoms): 219 to 325 s each on 16 vCPUs (AMD EPYC).", "rev-vdW-DF2 relaxation of a slab in our DFT code (64 atoms): 17 s on 16 vCPUs (AMD EPYC).", "rev-vdW-DF2 single point on a slab in our DFT code, with a search for lower electronic states, 3 runs (64 to 67 atoms): 12 to 166 s each on 16 vCPUs (AMD EPYC).", "r²SCAN+rVV10 single point on a slab in our DFT code, with a search for lower electronic states, 2 runs (64 to 67 atoms): 69 to 175 s each on 16 vCPUs (AMD EPYC).", "optB88-vdW single point on a slab in our DFT code, with a search for lower electronic states, 2 runs (64 to 67 atoms): 29 to 38 s each on 16 vCPUs (AMD EPYC).", "RPBE single point on a slab in our DFT code, with a search for lower electronic states, 2 runs (64 to 67 atoms): 24 to 25 s each on 16 vCPUs (AMD EPYC).", "searches for saddles and their ends with a learned potential, and not DFT (67 atoms): 11 s on one shared H100.", "rev-vdW-DF2 force constants of an adsorbate by finite differences in our DFT code (67 atoms): 223 s on 16 vCPUs (AMD EPYC)."]}